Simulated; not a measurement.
{"formula": "Sr2MgAg3Zn4", "space_group": "P-4m2", "property": "plasma frequency and Fermi velocity", "method": {"name": "r²SCAN", "program": "The DFT code and BoltzTraP2 26.3.1", "known_error": "In our tests on 28 metals, its plasma frequencies missed the measured ones by 13% in the median and were mostly too high, most of all in the magnets Fe and FeSn, at 1.7 and 2.6 times the measured."}, "notes": ["BoltzTraP2 interpolated the bands from 4224 irreducible k-points. The sums over the Fermi surface are at 300 K, without spin–orbit coupling. The plasma frequency is Drude's, unscreened. All electrons are taken to have one mean free path λ, which isn't calculated. Correlations that make electrons heavier are left out."], "values": {"plasma_frequency_eV": 5.31, "rms_fermi_velocity_1e5_m_per_s": 6.53, "resistivity_times_mean_free_path_1e-16_ohm_m2": 12.6, "lowest_plasma_frequency_eV": 4.25, "highest_plasma_frequency_eV": 5.77, "resistivity_times_mean_free_path_along_best_axis_1e-16_ohm_m2": 10.7, "resistivity_times_mean_free_path_along_worst_axis_1e-16_ohm_m2": 20.1}, "structure": {"cell": {"a": 4.342, "c": 11.691}, "sites": [["Sr", "2g", 0, 0.5, 0.2585], ["Mg", "1a", 0, 0, 0], ["Ag", "1b", 0.5, 0.5, 0], ["Ag", "2g", 0, 0.5, 0.63], ["Zn", "1c", 0.5, 0.5, 0.5], ["Zn", "1d", 0, 0, 0.5], ["Zn", "2g", 0, 0.5, 0.856]], "relaxed_in": "r²SCAN", "starting_structure": "a calculated one from the Alexandria database"}, "ground_state": {"method": "r²SCAN", "program": "dft", "energy_above_hull_meV_per_atom": 65, "magnetic_order": "none"}, "notes_on_the_results": {"notes": ["The plasma frequency is 5.77 eV in the ab plane and 4.25 along c, with a root mean square of 5.31. On their own k-mesh, these sums have 0.56 states per eV and atom at the Fermi level.", "The resistivity times λ is 10.7 × 10⁻¹⁶ Ω m² in the ab plane and 20.1 along c, with a harmonic mean of 12.6."]}, "run_times": {"this_property": ["r²SCAN single point with band energies (10 atoms, 196 k-points, bands at 45 k-points): 27 s on 4 vCPUs (AMD EPYC).", "r²SCAN single point with band energies, 14 runs (10 atoms, 196 k-points): from 17 s (bands at 243 k-points) to 46 s (bands at 1,056 k-points) on 16 vCPUs (AMD EPYC), summing to 7.5 min.", "BoltzTraP2, band interpolation and Boltzmann transport, 5 runs (10 atoms, 10 bands): from 13 s (45 irreducible k-points) to 28 s (1,518 irreducible k-points) on 4 vCPUs (AMD EPYC), summing to 83 s.", "BoltzTraP2, band interpolation and Boltzmann transport (10 atoms, 10 bands, 4,224 irreducible k-points): 2.5 min on 32 vCPUs (AMD EPYC).", "Together these used 3.5 vCPU-hours."]}}